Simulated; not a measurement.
{"formula": "AuI", "space_group": "P4_2/ncm", "property": "relaxed structure and ground state", "method": {"name": "PBE0", "program": "dft", "in_general": "The crystal is relaxed with density functional theory in a plane-wave PAW code, using PBE0, a hybrid functional with a quarter of exact exchange, with spin. DFT starts from a learned potential's guess (PET-MAD or PET-OMat) where that lies near the starting structure, and from the starting structure too where the guess goes far. A few collinear magnetic orders are tried wherever a moment survives, and the relaxation keeps the starting symmetry unless such an order lowers it. All this is at 0 K, for perfectly ordered crystals, without zero-point energy, spin–orbit coupling, a Hubbard U or long-range dispersion forces. Here r²SCAN relaxes each crystal first and searches its magnetic orders. PBE0 then relaxes it again on a coarser k-mesh, and its energy is corrected to the usual mesh by the change that r²SCAN shows between the two. In HSE06, where we tested it, that leaves an error of about 2 meV per atom in an insulator, and up to 20 in a metal. Where both functionals give a crystal no moments and a gap of over 0.15 eV, and r²SCAN shows that the coarser mesh displaces its structure, that is corrected in the same way.", "caveats": ["PBE0 is meant for wide gaps. In our tests, those that it put under 5 eV were 0.5 eV too wide on average, though ZnO's and AgCl's were a little too narrow.", "Spin–orbit coupling, which is left out, may narrow this gap. In our tests on 207 iodides, pooled over methods from PBE and r²SCAN to hybrids and G₀W₀, it took 0.2 eV off the gap in the median, and up to 0.5."]}, "caution": "Some of these results are doubtful; see the notes after them.", "values": {"volume_Å3_per_atom": 41.07, "density_g_per_cm3": 6.55, "formation_energy_eV_per_atom": -0.16, "band_gap_eV": 4.16, "least_direct_gap_eV": 4.16, "magnetic_order": "none"}, "structure": {"origin_choice": 2, "cell": {"a": 4.791, "c": 14.31}, "sites": [["Au", "4c", 0, 0, 0.5], ["I", "4e", 0.25, 0.25, 0.1367]], "relaxed_in": "PBE0", "starting_structure": "a measured one from the Crystallography Open Database", "before_relaxation": {"space_group": "P4_2/ncm", "origin_choice": 2, "cell": {"a": 4.35, "c": 13.73}, "sites": [["Au", "4c", 0, 0, 0.5], ["I", "4e", 0.25, 0.25, 0.153]]}}, "measured": ["Measured at an unlisted temperature: a = 4.350 Å and c = 13.730 Å (Wyckoff, Crystal Structures, volume 1, 1963; COD 9008986). The relaxed volume is 26.4% larger. In the measured cell, the relaxed fractional coordinates put every atom within 0.23 Å of its measured place."], "notes_on_the_results": {"notes": ["Relaxed AuI: space group P4_2/ncm, 8 atoms in the primitive cell, 41.07 Å³ per atom, 6.55 g/cm³", "Neighbours: Au has 2 I at 2.59 Å (180° apart). I has 2 Au at 2.59 Å (82° apart). The shortest Au–Au distance is 3.39 Å.", "The strongest bonds, judged by their lengths, form chains, and the shortest contact between those is Au–Au at 3.39 Å.", "Formation energy: −0.160 eV per atom, from fcc Au (space group Fm-3m) and solid I₂ (space group Cmce).", "Magnetism: no moments.", "r²SCAN had relaxed the crystal to 34.58 Å³ per atom.", "Band gap (PBE0): 4.16 eV, direct, at Γ. Spin–orbit coupling, which is left out, may narrow this gap. In our tests on 207 iodides, pooled over methods from PBE and r²SCAN to hybrids and G₀W₀, it took 0.2 eV off the gap in the median, and up to 0.5. On this structure r²SCAN's gap is 2.82 eV, and direct. PBE0 is meant for wide gaps. In our tests, those that it put under 5 eV were 0.5 eV too wide on average, though ZnO's and AgCl's were a little too narrow."], "on_the_method": {"caveats": ["Its layers, chains or molecules are all but unbound in this functional, so its volume probably depends on where the relaxation stopped."]}}, "run_times": {"this_calculation": ["r²SCAN single point, 3 runs (8 atoms): from 6 s (16 k-points) to 11 s (128 k-points) on 4 vCPUs (AMD EPYC), summing to 26 s.", "r²SCAN relaxation, 2 runs (8 atoms): 15 s (32 k-points, 7 steps) and 25 s (144 k-points, 5 steps) on 4 vCPUs (AMD EPYC).", "PBE0 relaxation, 2 runs (8 atoms): 37 s (16 k-points, 7 steps) and 39 s (18 k-points, 6 steps) on 16 vCPUs (AMD EPYC).", "r²SCAN single point with band energies, 3 runs (8 atoms, 32 k-points): from 8 s (bands at 7 k-points) to 12 s (bands at 26 k-points) on 4 vCPUs (AMD EPYC), summing to 28 s.", "PBE0 single point with band energies (8 atoms, 36 k-points, bands at 1 k-point): 36 s on 16 vCPUs (AMD EPYC).", "Together these used 36 vCPU-minutes."]}}